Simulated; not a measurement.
{"formula": "Sc5HfGa6", "space_group": "Immm", "property": "plasma frequency and Fermi velocity", "method": {"name": "r²SCAN", "program": "The DFT code and BoltzTraP2 26.3.1", "known_error": "In our tests on 28 metals, its plasma frequencies missed the measured ones by 13% in the median and were mostly too high, most of all in the magnets Fe and FeSn, at 1.7 and 2.6 times the measured."}, "notes": ["BoltzTraP2 interpolated the bands from 8410 irreducible k-points. The sums over the Fermi surface are at 300 K, without spin–orbit coupling. The plasma frequency is Drude's, unscreened. All electrons are taken to have one mean free path λ, which isn't calculated. Correlations that make electrons heavier are left out."], "values": {"plasma_frequency_eV": 3.57, "rms_fermi_velocity_1e5_m_per_s": 4.56, "resistivity_times_mean_free_path_1e-16_ohm_m2": 21.8, "lowest_plasma_frequency_eV": 3.31, "highest_plasma_frequency_eV": 3.92, "resistivity_times_mean_free_path_along_best_axis_1e-16_ohm_m2": 18.1, "resistivity_times_mean_free_path_along_worst_axis_1e-16_ohm_m2": 25.2}, "structure": {"cell": {"a": 4.706, "b": 6.708, "c": 14.086}, "sites": [["Sc", "2a", 0, 0, 0], ["Sc", "4i", 0, 0, 0.3362], ["Sc", "4j", 0.5, 0, 0.169], ["Hf", "2d", 0.5, 0, 0.5], ["Ga", "4h", 0, 0.2518, 0.5], ["Ga", "8l", 0, 0.2482, 0.1666]], "relaxed_in": "r²SCAN", "starting_structure": "a calculated one from the Alexandria database"}, "ground_state": {"method": "r²SCAN", "program": "dft", "energy_above_hull_meV_per_atom": 99, "magnetic_order": "none"}, "notes_on_the_results": {"notes": ["The plasma frequency is 3.92 eV along a, 3.45 along b and 3.31 along c, with a root mean square of 3.57. On their own k-mesh, these sums have 0.44 states per eV and atom at the Fermi level.", "The resistivity times λ is 18.1 × 10⁻¹⁶ Ω m² along a, 23.3 along b and 25.2 along c, with a harmonic mean of 21.8."]}, "run_times": {"this_property": ["r²SCAN single point with band energies, 16 runs (12 atoms, 192 k-points): from 9 s (bands at 65 k-points) to 1.9 min (bands at 1,682 k-points) on 16 vCPUs, summing to 13 min.", "BoltzTraP2, band interpolation and Boltzmann transport, 5 runs (12 atoms): from 5 s (8 bands, 65 irreducible k-points) to 63 s (9 bands, 2,800 irreducible k-points) on 4 vCPUs (AMD EPYC), summing to 1.7 min.", "BoltzTraP2, band interpolation and Boltzmann transport (12 atoms, 9 bands, 8,410 irreducible k-points): 5.1 min on 32 vCPUs (AMD EPYC).", "Together these used 6.4 vCPU-hours."]}}